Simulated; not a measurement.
{"material": "ErSb on AlP(110)", "family": "semiconductors under one contact", "design": {"semiconductor": "AlP", "face": "(110)", "contact": "ErSb"}, "name": "ErSb on AlP(110)", "semiconductor": "AlP", "semiconductor_face": "(110)", "contact": "ErSb", "contact_structure": "rock salt", "contact_space_group": "Fm-3m", "spin": "none, so any magnetic order is left out", "terminating_element": null, "segregated_element": null, "method": "Periodic cells of alternating semiconductor and contact, each with two interfaces and its own orientation of the contact, which takes the strain. The learned potential PET-MAD chose each cell's endings and arrangement. Our DFT code then relaxed all but the semiconductor's middle in r²SCAN (PAW, 480 eV). A barrier joins r²SCAN's Fermi level to the bulk's HSE06 band edges through the electrostatic potential in that middle, with spin–orbit coupling in the valence edge. It and the interface energy are means of the cell's two interfaces. The interface energy is against the bulk semiconductor and the strained contact, whose strain energy is the learned potential's, at the chemical potentials given, which are in the middle of any range that is left free, and against the pure element for any added atoms. That with no reservoir has each cell at the potentials that favour it least, of those that the two crystals allow. A relaxation has settled once its forces are under 0.12 eV/Å and the next step promises under 0.03 eV, or once they are under 0.35 eV/Å and two steps have gained under 0.03 eV.", "check_against_measurements": {"summary": "The calculated electron barriers were compared with 84 published values, for cleanly laid metals and a few silicides on 16 semiconductors, and their difference between two semiconductors under one contact was 0.42 eV off (root mean square), or 0.38 eV without two partly finished cases. Diamond, SiC, GaN and ZnO were then set aside, as their barriers had been 0.6 to 1.2 eV off in separate checks of changing the contact, and on the other eleven it was 0.30 eV off, against 0.58 eV for predicting none, with barriers that were 0.16 eV too low on average, and nearly 0.4 eV on ZnS, ZnTe and CdTe. The difference between two contacts on one III–V crystal was worse than predicting none, and so was that between two nitrides or other such compounds on Si or Ge. On Ge, counting a later comparison, six of the seven contacts that were calculated under 0.35 eV measure 0.49 to 0.60. The ordered alloys, InAs, GaSb, AlSb, AlP, BP, BAs, BeTe, CdSe, the polar faces of CdS, compound contacts on any of these but Si and Ge, hole barriers, interface energies and the effect of changing the face are unchecked.", "properties": {"electron barrier": {"bar": "missed, with an error in a change of 0.42 eV, against a bar of 0.40 and 1.50 for predicting no change, once two partly finished cases are counted", "least_change_taken_as_resolved": "0.45 eV"}}, "failed": {"a barrier's change between two contacts on one III–V crystal": "an error in a change of 0.22 eV, against a bar of 0.40 and 0.17 for predicting no change", "a barrier's change between two nitrides or other such compounds on Si or Ge": "an error in a change of 0.36 eV, against a bar of 0.40 and 0.26 for predicting no change"}}, "known_limit": "Where our DFT code holds a lanthanide's 4f shell in the core, it uses pslibrary's PAW files with an added f projector. That projector was set by agreement with VASP, so a repeat in VASP isn't wholly independent.", "notes": ["the 4f electrons of Er are held in the core, as for a trivalent atom", "every interface is clean and at 0 K; the search lets the outer 3 to 4 Å of each crystal mix, which for a reactive metal can take up most or all of the contact, as that may be only 11 Å thick", "the search is short and can miss the lowest arrangement, and the barriers have no image lowering or band bending", "the k-mesh is shifted to leave out the zone's centre, so states at a band's very edge aren't sampled; a negative barrier means that the Fermi level lies in the band, and its size is rough", "VASP supplied the band edges' small steps from the k-mesh to the true extrema, and the spin–orbit shift", "the learned potential was given Y in place of Er"], "caution": "Some of these results are doubtful; see the notes after them.", "electron_barrier_eV": 0.88, "hole_barrier_eV": 1.38, "hse06_band_gap_eV": 2.26, "interface_energy_J_per_m2": 0.88, "interface_energy_with_no_reservoir_J_per_m2": 1.93, "values_are": "means over the cells", "cells_without_a_result": 0, "barrier_standard_error_eV": 0.45, "barrier_standard_error_is": "from the difference between a cell's two interfaces", "chemical_potentials_against_the_elements_eV": {"Al": -0.75, "P": -0.75, "Er": -1.34, "Sb": -1.34}, "cells": [{"contact_face": "(111)", "contact_strains_percent": [3.0, 0.9], "area_angstrom2": 84.7, "formula": "Al46Er26P52Sb20", "electron_barrier_eV": 0.81, "hole_barrier_eV": 1.45, "interface_energy_J_per_m2": 0.73, "rough_electron_barriers_at_the_semiconductors_upper_and_lower_faces_from_the_field_in_its_middle_eV": [1.71, -0.09], "k_mesh": [4, 2, 1], "largest_force_eV_per_angstrom": 0.07, "relaxation_settled": true, "thickest_mixed_layer_angstrom": 1.4, "contact_atoms": 46, "contact_atoms_over_3.6_angstrom_from_the_semiconductors": 31, "structure_from_the_learned_potential": {"lattice_angstrom": [[-7.738, 0.0, 0.0], [-3.869, -10.944, 0.0], [-2.307, 0.03, 40.429]], "species": ["Sb", "Sb", "Sb", "Sb", "Sb", "Er", "Er", "Er", "Er", "Er", "P", "P", "P", "P", "Al", "Er", "P", "P", "Al", "P", "Al", "Al", "Al", "P", "Al", "Al", "P", "P", "Al", "P", "Al", "P", "Al", "P", "Al", "P", "Al", "P", "Al", "P", "Al", "P", "Al", "P", "Al", "P", "Al", "P", "Al", "P", "Al", "P", "Al", "P", "Al", "P", "Al", "P", "Al", "P", "Al", "P", "Al", "P", "Al", "P", "Al", "P", "Al", "P", "Al", "P", "Al", "P", "Al", "P", "Al", "P", "Al", "P", "Al", "P", "Al", "P", "Al", "P", "Al", "P", "P", "P", "P", "P", "Al", "Al", "Al", "Al", "Al", "Al", "Al", "Al", "P", "P", "P", "P", "Al", "P", "P", "P", "P", "Er", "Er", "Er", "Er", "Er", "Sb", "Sb", "Sb", "Sb", "Sb", "Er", "Er", "Er", "Er", "Er", "Sb", "Sb", "Sb", "Sb", "Sb", "Er", "Er", "Er", "Er", "Er", "Sb", "Sb", "Sb", "Sb", "Sb", "Er", "Er", "Er", "Er", "Er"], "cartesian_positions_angstrom": [[-0.917, -1.576, -15.06], [-8.652, -5.773, -15.032], [-4.522, -3.609, -15.095], [-8.425, -9.976, -14.875], [-4.638, -8.229, -14.773], [-5.893, -1.346, -13.722], [-5.921, -5.768, -13.644], [-5.922, -10.66, -13.0], [-9.772, -7.801, -12.855], [-1.971, -3.763, -12.556], [-3.788, -5.941, -11.819], [-3.862, -1.544, -11.723], [-7.871, -6.117, -11.708], [-7.78, -1.44, -11.671], [-5.842, -2.381, -10.863], [-5.751, -7.048, -10.363], [-9.679, -9.478, -10.051], [-5.801, -9.721, -9.841], [-3.966, -0.03, -9.787], [-1.884, -3.714, -9.665], [-7.637, -0.025, -9.728], [-3.63, -5.148, -9.578], [-7.955, -5.244, -9.517], [-5.808, -4.143, -9.391], [-9.666, -8.305, -7.963], [-5.8, -8.405, -7.707], [-3.88, -6.892, -7.88], [-7.708, -6.915, -7.815], [-1.927, -2.568, -7.647], [-3.909, -1.284, -7.737], [-5.8, -2.686, -7.54], [-7.689, -1.284, -7.698], [-7.74, -5.51, -5.818], [-9.67, -9.498, -5.871], [-3.862, -5.518, -5.837], [-5.799, -9.63, -5.758], [-3.921, 0.023, -5.781], [-5.797, -4.162, -5.743], [0.059, 0.03, -5.764], [-1.934, -4.115, -5.845], [-5.804, -2.736, -3.869], [-7.738, -6.84, -3.869], [-1.935, -2.736, -3.869], [-3.869, -6.84, -3.869], [-5.804, -8.208, -3.869], [-3.869, -1.368, -3.869], [-9.673, -8.208, -3.869], [-7.738, -1.368, -3.869], [-3.869, 0.0, -1.935], [-5.804, -4.104, -1.935], [0.0, 0.0, -1.935], [-1.935, -4.104, -1.935], [-3.869, -5.472, -1.935], [-5.804, -9.576, -1.935], [-7.738, -5.472, -1.935], [-9.673, -9.576, -1.935], [-5.804, -8.208, 0.0], [-3.869, -1.368, 0.0], [-9.673, -8.208, 0.0], [-7.738, -1.368, 0.0], [-1.935, -2.736, 0.0], [-3.869, -6.84, 0.0], [-5.804, -2.736, 0.0], [-7.738, -6.84, 0.0], [-3.869, -5.472, 1.935], [-5.804, -9.576, 1.935], [-7.738, -5.472, 1.935], [-9.673, -9.576, 1.935], [0.0, 0.0, 1.935], [-1.935, -4.104, 1.935], [-3.869, 0.0, 1.935], [-5.804, -4.104, 1.935], [-1.935, -2.736, 3.869], [-3.869, -6.84, 3.869], [-5.804, -2.736, 3.869], [-7.738, -6.84, 3.869], [-9.673, -8.208, 3.869], [-7.738, -1.368, 3.869], [-5.804, -8.208, 3.869], [-3.869, -1.368, 3.869], [0.021, -0.006, 5.816], [-1.932, -4.078, 5.82], [-3.905, 0.006, 5.799], [-5.808, -4.089, 5.826], [-7.737, -5.46, 5.8], [-9.679, -9.543, 5.844], [-3.866, -5.453, 5.792], [-5.808, -9.611, 5.771], [-3.86, -6.856, 7.686], [-3.914, -1.361, 7.699], [-7.725, -6.845, 7.726], [-7.744, -1.35, 7.75], [-5.789, -8.217, 7.664], [-1.968, -2.691, 7.781], [-5.815, -2.765, 7.838], [-9.664, -8.228, 7.87], [-7.736, -5.243, 9.505], [-3.944, -5.386, 9.548], [-3.992, -0.057, 9.665], [-7.643, 0.01, 9.698], [-5.872, -9.66, 9.642], [-2.002, -4.043, 9.689], [-5.793, -3.976, 9.841], [-9.662, -9.488, 9.905], [-6.084, -7.634, 10.707], [-4.033, -6.911, 11.401], [-7.823, -1.338, 11.589], [-7.82, -6.414, 11.555], [-3.619, -1.257, 11.616], [-1.786, -3.235, 12.364], [-9.639, -8.097, 12.596], [-5.645, -10.506, 12.719], [-5.717, -1.454, 13.186], [-5.68, -5.703, 13.166], [-6.91, -8.107, 14.627], [-2.948, -5.717, 14.641], [-10.81, -10.091, 14.728], [-7.056, -3.594, 14.812], [-2.972, -1.467, 14.894], [-4.343, -7.911, 16.428], [-8.23, -5.872, 16.476], [-4.323, -3.636, 16.49], [-8.202, -1.363, 16.58], [-8.182, -10.175, 16.478], [-5.655, -5.798, 18.297], [-1.761, -3.629, 18.31], [-5.62, -1.414, 18.308], [-5.629, -10.127, 18.314], [-9.525, -7.995, 18.297], [-10.8, -10.174, 20.067], [-6.931, -7.98, 20.063], [-3.086, -5.8, 20.061], [-6.939, -3.596, 20.055], [-3.064, -1.419, 20.06], [-4.354, -8.017, 21.886], [-8.232, -5.796, 21.837], [-4.392, -3.609, 21.854], [-8.259, -1.405, 21.866], [-8.223, -10.133, 21.865], [-5.679, -1.353, 23.555], [-5.688, -10.178, 23.663], [-9.501, -7.923, 23.658], [-5.668, -5.856, 23.599], [-1.816, -3.638, 23.595]]}, "structure_relaxed_in_r2scan": {"lattice_angstrom": [[-7.738, 0.0, 0.0], [-3.869, -10.944, 0.0], [-2.294, 0.018, 40.207]], "species": ["Sb", "Sb", "Sb", "Sb", "Sb", "Er", "Er", "Er", "Er", "Er", "P", "P", "P", "P", "Al", "Er", "P", "P", "Al", "P", "Al", "Al", "Al", "P", "Al", "Al", "P", "P", "Al", "P", "Al", "P", "Al", "P", "Al", "P", "Al", "P", "Al", "P", "Al", "P", "Al", "P", "Al", "P", "Al", "P", "Al", "P", "Al", "P", "Al", "P", "Al", "P", "Al", "P", "Al", "P", "Al", "P", "Al", "P", "Al", "P", "Al", "P", "Al", "P", "Al", "P", "Al", "P", "Al", "P", "Al", "P", "Al", "P", "Al", "P", "Al", "P", "Al", "P", "Al", "P", "P", "P", "P", "P", "Al", "Al", "Al", "Al", "Al", "Al", "Al", "Al", "P", "P", "P", "P", "Al", "P", "P", "P", "P", "Er", "Er", "Er", "Er", "Er", "Sb", "Sb", "Sb", "Sb", "Sb", "Er", "Er", "Er", "Er", "Er", "Sb", "Sb", "Sb", "Sb", "Sb", "Er", "Er", "Er", "Er", "Er", "Sb", "Sb", "Sb", "Sb", "Sb", "Er", "Er", "Er", "Er", "Er"], "cartesian_positions_angstrom": [[-0.905, -1.572, -15.006], [-8.648, -5.766, -14.964], [-4.526, -3.587, -15.01], [-8.422, -9.981, -14.808], [-4.661, -8.228, -14.682], [-5.909, -1.325, -13.703], [-5.916, -5.747, -13.626], [-5.94, -10.708, -12.98], [-9.767, -7.773, -12.859], [-1.992, -3.763, -12.575], [-3.795, -5.934, -11.82], [-3.868, -1.547, -11.722], [-7.863, -6.112, -11.714], [-7.804, -1.461, -11.662], [-5.848, -2.409, -10.9], [-5.752, -7.038, -10.394], [-9.671, -9.469, -10.057], [-5.798, -9.7, -9.854], [-3.966, -0.034, -9.82], [-1.882, -3.722, -9.689], [-7.625, -0.022, -9.757], [-3.629, -5.16, -9.592], [-7.945, -5.249, -9.534], [-5.803, -4.146, -9.408], [-9.668, -8.301, -7.98], [-5.798, -8.396, -7.731], [-3.886, -6.886, -7.886], [-7.704, -6.91, -7.822], [-1.926, -2.577, -7.673], [-3.903, -1.277, -7.751], [-5.799, -2.679, -7.565], [-7.692, -1.276, -7.714], [-7.738, -5.512, -5.825], [-9.67, -9.496, -5.878], [-3.863, -5.519, -5.843], [-5.798, -9.618, -5.771], [-3.916, 0.021, -5.789], [-5.798, -4.152, -5.756], [0.056, 0.027, -5.771], [-1.934, -4.111, -5.849], [-5.804, -2.736, -3.869], [-7.738, -6.84, -3.869], [-1.935, -2.736, -3.869], [-3.869, -6.84, -3.869], [-5.804, -8.208, -3.869], [-3.869, -1.368, -3.869], [-9.673, -8.208, -3.869], [-7.738, -1.368, -3.869], [-3.869, 0.0, -1.935], [-5.804, -4.104, -1.935], [0.0, 0.0, -1.935], [-1.935, -4.104, -1.935], [-3.869, -5.472, -1.935], [-5.804, -9.576, -1.935], [-7.738, -5.472, -1.935], [-9.673, -9.576, -1.935], [-5.804, -8.208, 0.0], [-3.869, -1.368, 0.0], [-9.673, -8.208, 0.0], [-7.738, -1.368, 0.0], [-1.935, -2.736, 0.0], [-3.869, -6.84, 0.0], [-5.804, -2.736, 0.0], [-7.738, -6.84, 0.0], [-3.869, -5.472, 1.935], [-5.804, -9.576, 1.935], [-7.738, -5.472, 1.935], [-9.673, -9.576, 1.935], [0.0, 0.0, 1.935], [-1.935, -4.104, 1.935], [-3.869, 0.0, 1.935], [-5.804, -4.104, 1.935], [-1.935, -2.736, 3.869], [-3.869, -6.84, 3.869], [-5.804, -2.736, 3.869], [-7.738, -6.84, 3.869], [-9.673, -8.208, 3.869], [-7.738, -1.368, 3.869], [-5.804, -8.208, 3.869], [-3.869, -1.368, 3.869], [0.017, -0.008, 5.835], [-1.934, -4.074, 5.829], [-3.903, 0.006, 5.815], [-5.811, -4.087, 5.82], [-7.742, -5.46, 5.816], [-9.681, -9.546, 5.844], [-3.868, -5.455, 5.811], [-5.81, -9.604, 5.78], [-3.856, -6.86, 7.708], [-3.916, -1.356, 7.722], [-7.743, -6.843, 7.74], [-7.744, -1.348, 7.776], [-5.8, -8.2, 7.678], [-1.97, -2.692, 7.812], [-5.816, -2.766, 7.844], [-9.667, -8.239, 7.884], [-7.738, -5.262, 9.544], [-3.946, -5.39, 9.58], [-3.998, -0.048, 9.696], [-7.653, 0.019, 9.732], [-5.875, -9.657, 9.657], [-2.002, -4.043, 9.733], [-5.798, -3.988, 9.832], [-9.666, -9.48, 9.935], [-6.06, -7.666, 10.788], [-4.019, -6.893, 11.442], [-7.808, -1.322, 11.635], [-7.806, -6.43, 11.59], [-3.61, -1.258, 11.659], [-1.795, -3.202, 12.392], [-9.638, -8.091, 12.597], [-5.635, -10.528, 12.79], [-5.721, -1.445, 13.218], [-5.692, -5.731, 13.194], [-6.907, -8.116, 14.65], [-2.964, -5.735, 14.664], [-10.81, -10.102, 14.736], [-7.022, -3.604, 14.816], [-2.989, -1.458, 14.91], [-4.345, -7.927, 16.412], [-8.234, -5.874, 16.44], [-4.329, -3.649, 16.455], [-8.198, -1.378, 16.542], [-8.212, -10.169, 16.459], [-5.651, -5.802, 18.27], [-1.758, -3.631, 18.279], [-5.626, -1.421, 18.284], [-5.634, -10.142, 18.274], [-9.522, -7.993, 18.269], [-10.812, -10.176, 19.982], [-6.936, -7.977, 19.973], [-3.084, -5.803, 19.975], [-6.944, -3.605, 19.976], [-3.071, -1.417, 19.976], [-4.36, -8.014, 21.804], [-8.227, -5.805, 21.777], [-4.39, -3.618, 21.773], [-8.256, -1.404, 21.793], [-8.222, -10.135, 21.784], [-5.668, -1.36, 23.42], [-5.687, -10.177, 23.517], [-9.518, -7.933, 23.51], [-5.666, -5.85, 23.47], [-1.822, -3.636, 23.451]]}}, {"contact_face": "(110)", "contact_strains_percent": [3.0, 3.0], "area_angstrom2": 84.7, "formula": "Al48Er22P52Sb17", "electron_barrier_eV": 0.96, "hole_barrier_eV": 1.3, "interface_energy_J_per_m2": 1.03, "rough_electron_barriers_at_the_semiconductors_upper_and_lower_faces_from_the_field_in_its_middle_eV": [1.04, 0.87], "k_mesh": [4, 2, 1], "largest_force_eV_per_angstrom": 0.048, "relaxation_settled": true, "thickest_mixed_layer_angstrom": 1.5, "contact_atoms": 39, "contact_atoms_over_3.6_angstrom_from_the_semiconductors": 23, "structure_from_the_learned_potential": {"lattice_angstrom": [[7.738, 0.0, 0.0], [0.0, 10.944, 0.0], [-2.695, 1.291, 38.778]], "species": ["Sb", "Er", "Sb", "Er", "Er", "Sb", "Er", "Sb", "Sb", "Er", "P", "Er", "Al", "Er", "Al", "P", "P", "Al", "P", "P", "P", "P", "Al", "P", "Al", "Al", "Al", "Al", "Al", "Al", "Al", "P", "P", "P", "P", "Al", "P", "Al", "P", "Al", "P", "Al", "P", "Al", "P", "Al", "P", "Al", "P", "Al", "P", "Al", "P", "Al", "P", "Al", "P", "Al", "P", "Al", "P", "Al", "P", "Al", "P", "Al", "P", "Al", "P", "Al", "P", "Al", "P", "Al", "P", "Al", "P", "Al", "P", "Al", "P", "Al", "P", "Al", "P", "Al", "P", "Al", "P", "Al", "P", "P", "P", "Al", "P", "Al", "P", "Al", "Al", "P", "P", "Al", "Al", "Al", "Al", "P", "P", "Al", "P", "P", "P", "Er", "Er", "P", "Er", "Er", "Er", "Sb", "Er", "Sb", "Sb", "Er", "Er", "Er", "Sb", "Sb", "Sb", "Er", "Er", "Er", "Sb", "Sb", "Sb", "Er", "Er", "Er", "Sb", "Sb", "Sb"], "cartesian_positions_angstrom": [[5.389, 1.98, -16.102], [2.77, 0.165, -16.075], [0.196, 9.396, -15.828], [0.138, 4.0, -15.925], [5.25, 7.7, -15.855], [2.648, 5.824, -15.683], [4.11, 3.724, -14.103], [1.486, 1.91, -13.876], [6.48, 5.858, -13.831], [6.464, 11.146, -13.794], [4.309, 9.248, -13.569], [1.521, 6.236, -12.533], [5.89, 7.953, -12.152], [2.372, 10.557, -12.186], [5.885, 2.843, -11.814], [-0.027, 9.483, -11.822], [3.786, 4.358, -11.545], [1.96, 2.917, -11.418], [0.074, 4.186, -11.328], [5.757, 6.978, -9.827], [5.899, 1.444, -9.75], [1.936, 6.991, -9.818], [7.646, 10.742, -9.775], [1.95, 1.197, -9.752], [3.832, 5.612, -9.582], [7.735, 5.62, -9.535], [4.008, 0.285, -9.175], [1.903, 8.204, -7.807], [5.846, 2.771, -7.739], [5.832, 8.19, -7.79], [1.927, 2.749, -7.757], [3.879, 4.092, -7.758], [7.73, 9.583, -7.733], [0.017, 4.147, -7.69], [3.887, 9.53, -7.658], [-0.005, 0.007, -5.79], [5.805, 6.834, -5.841], [0.018, 5.494, -5.754], [5.806, 1.377, -5.825], [3.872, 0.018, -5.75], [1.951, 6.86, -5.841], [3.866, 5.461, -5.799], [1.932, 1.371, -5.836], [1.935, 2.736, -3.869], [0.0, 9.576, -3.869], [1.935, 8.208, -3.869], [0.0, 4.104, -3.869], [5.804, 2.736, -3.869], [3.869, 9.576, -3.869], [5.804, 8.208, -3.869], [3.869, 4.104, -3.869], [3.869, 5.472, -1.935], [1.935, 1.368, -1.935], [3.869, 10.944, -1.935], [1.935, 6.84, -1.935], [0.0, 5.472, -1.935], [5.804, 1.368, -1.935], [0.0, 10.944, -1.935], [5.804, 6.84, -1.935], [5.804, 8.208, 0.0], [3.869, 4.104, 0.0], [5.804, 2.736, 0.0], [3.869, 9.576, 0.0], [1.935, 8.208, 0.0], [0.0, 4.104, 0.0], [1.935, 2.736, 0.0], [0.0, 9.576, 0.0], [0.0, 0.0, 1.935], [5.804, 6.84, 1.935], [0.0, 5.472, 1.935], [5.804, 1.368, 1.935], [3.869, 0.0, 1.935], [1.935, 6.84, 1.935], [3.869, 5.472, 1.935], [1.935, 1.368, 1.935], [1.935, 2.736, 3.869], [0.0, 9.576, 3.869], [1.935, 8.208, 3.869], [0.0, 4.104, 3.869], [5.804, 2.736, 3.869], [3.869, 9.576, 3.869], [5.804, 8.208, 3.869], [3.869, 4.104, 3.869], [3.876, 5.536, 5.766], [1.931, 1.357, 5.803], [3.852, -0.041, 5.813], [1.914, 6.854, 5.829], [-0.012, 5.498, 5.786], [5.795, 1.322, 5.754], [0.003, -0.043, 5.864], [5.822, 6.883, 5.832], [3.824, 9.424, 7.692], [7.706, 4.125, 7.704], [1.962, 2.87, 7.626], [3.897, 4.205, 7.685], [5.78, 2.78, 7.597], [0.02, 9.546, 7.891], [5.822, 8.15, 7.869], [1.878, 8.082, 7.88], [5.78, 1.335, 9.39], [2.061, 1.496, 9.502], [3.873, 10.889, 9.484], [0.095, 0.245, 9.658], [7.575, 5.352, 9.723], [3.89, 5.508, 9.684], [1.833, 6.754, 9.914], [5.802, 6.918, 9.923], [1.77, 2.514, 11.618], [3.881, 4.086, 11.569], [7.447, 3.818, 11.765], [3.96, 10.024, 11.621], [5.268, 1.643, 11.952], [6.376, 8.89, 12.09], [0.393, 0.059, 12.114], [1.718, 5.543, 12.368], [2.483, 9.464, 13.799], [5.409, 4.961, 13.927], [0.031, 7.171, 14.216], [0.086, 1.538, 14.416], [2.643, 3.195, 14.351], [5.273, 10.74, 14.523], [1.368, 5.215, 16.368], [3.936, 1.567, 16.514], [6.486, 8.819, 16.436], [3.903, 7.015, 15.952], [6.48, 3.464, 16.374], [1.356, 10.658, 16.428], [5.149, 5.298, 18.462], [0.05, 1.601, 18.546], [2.694, 8.745, 18.409], [0.044, 7.033, 18.576], [2.616, 3.433, 18.592], [5.239, 10.614, 18.578], [1.293, 5.259, 20.728], [3.988, 1.465, 20.66], [6.467, 8.864, 20.799], [3.878, 7.067, 20.7], [6.473, 3.428, 20.685], [1.359, 10.61, 20.6]]}, "structure_relaxed_in_r2scan": {"lattice_angstrom": [[7.738, 0.0, 0.0], [0.0, 10.944, 0.0], [-2.755, 1.323, 38.526]], "species": ["Sb", "Er", "Sb", "Er", "Er", "Sb", "Er", "Sb", "Sb", "Er", "P", "Er", "Al", "Er", "Al", "P", "P", "Al", "P", "P", "P", "P", "Al", "P", "Al", "Al", "Al", "Al", "Al", "Al", "Al", "P", "P", "P", "P", "Al", "P", "Al", "P", "Al", "P", "Al", "P", "Al", "P", "Al", "P", "Al", "P", "Al", "P", "Al", "P", "Al", "P", "Al", "P", "Al", "P", "Al", "P", "Al", "P", "Al", "P", "Al", "P", "Al", "P", "Al", "P", "Al", "P", "Al", "P", "Al", "P", "Al", "P", "Al", "P", "Al", "P", "Al", "P", "Al", "P", "Al", "P", "Al", "P", "P", "P", "Al", "P", "Al", "P", "Al", "Al", "P", "P", "Al", "Al", "Al", "Al", "P", "P", "Al", "P", "P", "P", "Er", "Er", "P", "Er", "Er", "Er", "Sb", "Er", "Sb", "Sb", "Er", "Er", "Er", "Sb", "Sb", "Sb", "Er", "Er", "Er", "Sb", "Sb", "Sb", "Er", "Er", "Er", "Sb", "Sb", "Sb"], "cartesian_positions_angstrom": [[5.435, 1.974, -16.033], [2.851, 0.092, -15.942], [0.241, 9.371, -15.787], [0.174, 3.939, -15.837], [5.285, 7.683, -15.776], [2.71, 5.751, -15.655], [4.165, 3.703, -14.066], [1.557, 1.88, -13.864], [6.57, 5.866, -13.788], [6.507, 11.122, -13.766], [4.352, 9.285, -13.639], [1.586, 6.024, -12.441], [5.9, 8.037, -12.109], [2.406, 10.476, -12.134], [5.845, 2.729, -11.722], [-0.049, 9.552, -11.776], [3.771, 4.28, -11.515], [1.923, 2.848, -11.378], [0.019, 4.137, -11.322], [5.735, 6.985, -9.845], [5.83, 1.425, -9.696], [1.916, 6.998, -9.834], [7.639, 10.834, -9.767], [1.948, 1.202, -9.709], [3.817, 5.611, -9.596], [7.708, 5.621, -9.541], [4.009, -0.056, -9.614], [1.913, 8.226, -7.811], [5.809, 2.762, -7.742], [5.788, 8.218, -7.797], [1.92, 2.732, -7.778], [3.854, 4.113, -7.756], [7.715, 9.584, -7.76], [-0.003, 4.142, -7.696], [3.863, 9.57, -7.693], [-0.011, 0.002, -5.813], [5.796, 6.845, -5.841], [0.004, 5.493, -5.771], [5.801, 1.382, -5.812], [3.866, 0.018, -5.788], [1.934, 6.867, -5.84], [3.855, 5.473, -5.805], [1.924, 1.379, -5.829], [1.935, 2.736, -3.869], [0.0, 9.576, -3.869], [1.935, 8.208, -3.869], [0.0, 4.104, -3.869], [5.804, 2.736, -3.869], [3.869, 9.576, -3.869], [5.804, 8.208, -3.869], [3.869, 4.104, -3.869], [3.869, 5.472, -1.935], [1.935, 1.368, -1.935], [3.869, 10.944, -1.935], [1.935, 6.84, -1.935], [0.0, 5.472, -1.935], [5.804, 1.368, -1.935], [0.0, 10.944, -1.935], [5.804, 6.84, -1.935], [5.804, 8.208, 0.0], [3.869, 4.104, 0.0], [5.804, 2.736, 0.0], [3.869, 9.576, 0.0], [1.935, 8.208, 0.0], [0.0, 4.104, 0.0], [1.935, 2.736, 0.0], [0.0, 9.576, 0.0], [0.0, 0.0, 1.935], [5.804, 6.84, 1.935], [0.0, 5.472, 1.935], [5.804, 1.368, 1.935], [3.869, 0.0, 1.935], [1.935, 6.84, 1.935], [3.869, 5.472, 1.935], [1.935, 1.368, 1.935], [1.935, 2.736, 3.869], [0.0, 9.576, 3.869], [1.935, 8.208, 3.869], [0.0, 4.104, 3.869], [5.804, 2.736, 3.869], [3.869, 9.576, 3.869], [5.804, 8.208, 3.869], [3.869, 4.104, 3.869], [3.885, 5.524, 5.777], [1.938, 1.37, 5.82], [3.856, -0.038, 5.822], [1.923, 6.847, 5.83], [-0.008, 5.493, 5.795], [5.801, 1.329, 5.766], [0.013, -0.036, 5.864], [5.824, 6.886, 5.843], [3.835, 9.434, 7.713], [7.72, 4.129, 7.732], [1.977, 2.856, 7.675], [3.91, 4.203, 7.715], [5.794, 2.776, 7.623], [0.046, 9.548, 7.873], [5.84, 8.166, 7.875], [1.894, 8.075, 7.874], [5.824, 1.285, 9.391], [2.063, 1.489, 9.571], [3.878, 10.897, 9.519], [0.133, 0.169, 9.697], [7.571, 5.368, 9.74], [3.921, 5.534, 9.695], [1.846, 6.763, 9.919], [5.821, 6.955, 9.936], [1.832, 2.581, 11.658], [3.898, 4.12, 11.586], [7.467, 3.825, 11.772], [3.969, 10.126, 11.707], [5.346, 1.723, 11.908], [6.304, 8.878, 12.14], [0.372, -0.073, 12.107], [1.7, 5.563, 12.348], [2.428, 9.434, 13.804], [5.372, 4.979, 13.933], [0.017, 7.145, 14.187], [0.102, 1.488, 14.359], [2.61, 3.202, 14.348], [5.268, 10.766, 14.471], [1.33, 5.214, 16.308], [3.922, 1.542, 16.442], [6.46, 8.825, 16.348], [3.874, 7.022, 15.887], [6.466, 3.421, 16.27], [1.341, 10.658, 16.364], [5.159, 5.244, 18.379], [0.024, 1.589, 18.447], [2.662, 8.76, 18.344], [0.026, 7.034, 18.453], [2.603, 3.412, 18.466], [5.225, 10.612, 18.48], [1.293, 5.246, 20.556], [3.978, 1.493, 20.523], [6.454, 8.855, 20.651], [3.879, 7.044, 20.546], [6.486, 3.409, 20.553], [1.351, 10.62, 20.459]]}}], "notes_on_the_results": {"notes": ["in cells 1 and 2 the two interfaces together are rich in the semiconductor's anions, as the search could choose among a face's endings and add atoms; a real contact with fewer to draw on could have another barrier", "at electron barriers under 0.04 eV the Fermi level is inside r²SCAN's own conduction band, whose electrons may hold the barrier up", "in 1 of its 2 cells the two crystals have mixed, so the interface isn't abrupt: the barrier there is that of the mixed layer found, and not of the contact's own crystal and face, and the interface energy includes the heat of that reaction, as far as this thin cell and short search let it go", "the search could add or remove atoms at the chemical potentials given, as if from a reservoir, and the interface energy includes what that gained; had the two crystals been their only source, with pure elements left over, the same cells would give 1.93 J/m², or less if those elements reacted in turn"]}, "run_times": ["structure search with the learned potential PET-MAD, 3 runs (139 to 187 atoms): 482 to 1,027 s each on 16 vCPUs (AMD EPYC).", "r²SCAN relaxation in our DFT code, 2 runs (139 to 144 atoms): 102 to 194 s each on 16 vCPUs (AMD EPYC, Intel Xeon).", "r²SCAN single point in our DFT code (144 atoms): 575 s on 16 vCPUs (Intel Xeon).", "r²SCAN single point in our DFT code (139 atoms): 119 s on 16 vCPUs (AMD EPYC)."]}